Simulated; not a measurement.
{"formula": "CaMg8Rh4", "space_group": "I4/mmm", "property": "relaxed structure and formation energy", "method": {"name": "r²SCAN", "program": "dft", "known_error": "On alloys and other crystals with few anions or none in our tests, it missed measured formation enthalpies by 0.05 eV per atom and volumes by 1.5% on average. Its competing phases and elements may have used any of our builds. Put on one zero, their energies agreed within 0.13 meV per atom in nine of ten, but about one magnetic run in fifty ended in another state."}, "notes": ["A learned potential took the relaxation's first steps, and DFT finished it. No distortion of lower symmetry was looked for, except any that an order of spins or orbitals brings, so the crystal may be unstable against one.", "The hull is built from a list of measured and predicted phases of these elements, in the same method. Most of those were relaxed by a learned potential and then loosely by DFT, which in a few left the potential's cell as it was.", "In our tests the cohesive energies of 22 transition metals missed by 0.4 eV per atom on average, and a compound carries its elements' errors in proportion.", "The states at the Fermi level are averaged over about 0.1 eV.", "A label such as Mg1 counts that element's sites, in the structure's order.", "The formation energy is relative to fcc Ca, hcp Mg and fcc Rh.", "Our list of phases has no other structure of this formula, so none was compared."], "values": {"formation_energy_eV_per_atom": -0.363, "energy_above_hull_meV_per_atom": 52, "cohesive_energy_eV_per_atom": 3.25, "band_gap_eV": 0.0, "states_at_fermi_level_per_eV_per_atom": 0.37, "unenhanced_sommerfeld_coefficient_mJ_per_K2_per_mol_of_atoms": 0.86, "density_g_per_cm3": 4.47, "volume_Å3_per_atom": 18.45, "magnetic_order": "none", "dimensions_of_bonding": 3, "is_polar": false, "nearest_neighbours_Å": {"Mg–Rh": 2.71, "Ca–Mg": 2.99}, "neighbours": {"Ca": "12 Mg (4 at 2.99 and 8 at 3.55 Å) and 8 Rh at 3.53 Å", "Mg1": "4 Rh at 2.79 Å, 5 Mg (2 at 2.95, 2 at 3.03 and 1 at 3.15 Å) and 1 Ca at 2.99 Å", "Mg2": "4 Rh at 2.71 Å, 6 Mg (2 at 2.92, 2 at 2.95 and 2 at 3.03 Å) and 2 Ca at 3.55 Å [distorted icosahedron]", "Rh": "8 Mg (4 at 2.71 and 4 at 2.79 Å), 2 Rh at 2.89 Å and 2 Ca at 3.53 Å [distorted icosahedron]"}, "lowest_mixture_of_other_formulas": [{"formula": "Mg2Rh", "space_group": "I4/mmm", "share_of_atoms": 0.692, "formation_energy_eV_per_atom": -0.429, "structure_is_from": "the Materials Project"}, {"formula": "CaMg2Rh", "space_group": "Pnma", "share_of_atoms": 0.308, "formation_energy_eV_per_atom": -0.385, "structure_is_by_analogy": true}], "energy_above_that_mixture_meV_per_atom": 52}, "structure": {"cell": {"a": 9.118, "c": 5.77}, "sites": [["Ca", "2a", 0, 0, 0], ["Mg", "8i", 0.3274, 0, 0], ["Mg", "8j", 0.2736, 0.5, 0], ["Rh", "8f", 0.25, 0.25, 0.25]], "relaxed_in": "r²SCAN", "before_relaxation": {"source": "a calculated one from the Alexandria database", "space_group": "I4/mmm", "cell": {"a": 9.173, "c": 5.819}, "sites": [["Ca", "2a", 0, 0, 0], ["Mg", "8i", 0.3262, 0, 0], ["Mg", "8j", 0.2742, 0.5, 0], ["Rh", "8f", 0.25, 0.25, 0.25]]}}, "notes_on_the_results": {"notes": ["No lower state came from starting with parallel or opposed spins."]}, "run_times": {"relaxation_and_ground_state": ["The learned potential PET-MAD, first guess at the structure, which DFT may not use (13 atoms): 13 s on 4 vCPUs (AMD EPYC).", "r²SCAN single point, 7 runs (13 atoms): from 15 s (160 k-points, light settings) to 57 s (160 k-points, spin-polarised, light settings) on 4 vCPUs (Intel Xeon), summing to 3.2 min.", "r²SCAN single point, 5 runs (spin-polarised, light settings): from 8 s (13 atoms, 160 k-points) to 44 s (26 atoms, 108 k-points) on 16 vCPUs (Intel Xeon), summing to 1.9 min.", "r²SCAN relaxation (13 atoms, 160 k-points, 5 steps): 15 s on 16 vCPUs (Intel Xeon).", "r²SCAN single point with band energies (13 atoms, 180 k-points, bands at 94 k-points): 25 s on 16 vCPUs (Intel Xeon).", "Together these used 55 vCPU-minutes."]}}